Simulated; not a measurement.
{"film": "amorphous In–Ga–Zn oxide (In:Ga:Zn = 3:1:1)", "defect": "two H in an oxygen vacancy", "method": "Plane-wave PAW DFT in VASP 6.6.1, with the potentials In_d, Ga_d_GW, Zn, O and H, at 450 eV, in a periodic amorphous cell of about 72 metal atoms, made self-consistent at the one k-point (¼, ¼, ¼). Each run begins with a rough one in PBEsol, which in a charged cell gives a BRMIX warning, as it starts from neutral atoms. Every run is a single point at a structure that r²SCAN relaxed in our DFT code, in a cell that a learned potential had quenched. A defect's structure is a minimum from a search about one site. It needn't be the lowest there, nor its charge the stable one. The cell has one defect for about 100 O, and a uniform background cancels any charge. Its O are matched to the perfect film's by the least movement, which also names any vacant site, and a distance from the defect is from the nearest of that site and its H. r²SCAN and LAK are meta-GGAs, and HSE06 is a screened hybrid. A quadrupole coupling, as NMR sees it, is C_Q = eQV_zz/h, where V_zz is the largest principal value in size of the electric field gradient at the nucleus, with the atoms at rest and no spin. η is that tensor's asymmetry, from 0 to 1, and near 1 the sign of C_Q means little. Q is 2.85783 for ²H, −25.58 for ¹⁷O, 772 for ¹¹⁵In, 107 for ⁷¹Ga and 122 for ⁶⁷Zn, in mb (Pyykkö, Mol. Phys. 116, 1328, 2018), the last good to 8%. The cores are frozen, so their polarisation is left out. The atoms described are any H, any hydroxyl's O, the nearest metal to any H on metal and, where electrons are trapped, the nearby metal or pair of metals whose spheres gain most s electrons in r²SCAN. Beside an H, those must also match the metals that hold the electrons in our DFT code. If that leaves no O or no metal, the most changed one is added, which is that within 4 Å whose 1s level the defect moves most, up or down. In, Ga and Zn count as bonded to O within 2.65, 2.35 and 2.5 Å, and to H within 2.45, 2.2 and 2.25, and H to O within 1.3.", "film's_making": "The film is modelled by 8 cubic, periodic and stoichiometric cells of 168 atoms, with no surface and no hydrogen of their own. A learned potential cooled each from a melt, at 10 K/ps from 1,900 to 700 K, at no pressure. r²SCAN relaxed the cells to zero pressure, though a cube keeps a shear stress of about 1 GPa, and aged them: it put a vacancy (neutral, and +2) or a proton at each O, or a hydride beside each metal atom, relaxed, undid that and relaxed again, and kept any form that was over 0.04 eV lower with no O–O or metal–metal bond. A wider search can still find lower ones. A sputtered or ALD film isn't made so, and its structure may differ.", "known_errors": "Against PySCF's r²SCAN with all electrons in 11 small molecules, the gradients at In, Ga and Zn were on average 10 to 12% too small with the usual potentials, and 2 to 4% with semicore ones, which free the next s and p shells. With either they were about 4% too small at O, and 3% too large at H. In four cells of amorphous InGaZnO₄, semicore potentials raised In's by 10%, Ga's by 9% and Zn's by 4%. No value here is corrected for that. In five defects' cells with the usual potentials, a cutoff of 600 eV or four k-points moved an element's in r²SCAN by under 1% on average. No larger cell was tried, and no second code has repeated a film.", "lab_check": "Against seven measured couplings of Zn, Ga and O in crystalline oxides and hydroxides, r²SCAN's median miss was 20%, which misses our bar of 15%, LAK's 20% and HSE06's 18%. r²SCAN's were 20 to 26% too small at three Ga, 43% at the one Zn, and up to 17% too large at three O. With semicore potentials, which we tried afterwards, its median miss was 18%. We found none at In or H, or in a film.", "series": "Quadrupole couplings: pairs of H in oxygen vacancies in amorphous In–Ga–Zn oxide (In:Ga:Zn = 3:1:1)", "cell": {"name": "cell 6, site 84", "atoms_with_no_defect": "In42 Ga14 Zn14 O98", "side_Å": 13.04, "film's_density_g/cm³": 6.27}, "charge": "+2", "hydrogen_is": "one H on metal and a hydroxyl", "metals_about_the_vacant_site_in_the_perfect_film": "In4", "atoms_within_4_Å_of_the_defect_or_described_below,_by_their_numbers_in_this_cell,_xyz_in_Å": "the vacant site: 0.26 -0.27 -0.24; H 167: 0.00 0.00 0.00; H 168: -0.77 -0.18 1.89; O 134: -1.61 0.13 2.27; In 22: -1.35 0.99 -0.75; In 16: 2.00 1.18 -1.21; O 76: 0.16 -0.78 4.09; O 101: -1.47 -2.51 1.22; Ga 46: -1.66 -0.69 4.26; O 84: -1.01 -0.19 -2.54; In 15: 0.13 -1.99 -2.23; In 18: -3.27 -1.10 1.51; In 26: -1.54 2.28 2.74; O 165: 1.71 -0.37 -2.60; O 97: 0.28 2.24 -1.72; O 131: 2.63 1.11 0.65; O 115: 1.51 -2.89 -0.85; O 78: 0.59 2.26 2.93; O 98: -1.27 2.76 0.62; In 36: 0.60 -3.00 1.24; O 105: 2.01 -1.82 2.21; O 136: -3.24 0.06 -0.34; In 4: 1.55 0.79 4.05; O 107: -3.47 -1.19 3.68; O 154: -2.02 1.06 4.89; O 86: -1.81 -2.83 -1.67; Ga 43: 0.05 3.66 -0.49; In 29: 0.29 1.01 -3.75; O 106: -3.75 2.00 2.68; Zn 59: 3.56 -2.31 -1.20", "nuclei": [{"nucleus": "²H of atom 167", "is": "an H on metal", "neighbours_(and_how_many_O_each_metal_has)": "In at 1.84 Å (5 O); nearest O at 2.74 and 2.79 Å; H at 2.05 Å", "C_Q_MHz": {"r²SCAN": 0.037, "LAK": 0.039, "HSE06": 0.038}, "η": {"r²SCAN": 0.21, "LAK": 0.2, "HSE06": 0.21}}, {"nucleus": "²H of atom 168", "is": "a hydroxyl's H", "neighbours_(and_how_many_O_each_metal_has)": "nearest O at 0.969 and 2.46 Å; its O has Ga at 2.16 Å (5 O), In at 2.20 Å (6 O), In at 2.20 Å (6 O); H at 2.05 Å", "C_Q_MHz": {"r²SCAN": 0.286, "LAK": 0.286, "HSE06": 0.288}, "η": {"r²SCAN": 0.03, "LAK": 0.03, "HSE06": 0.03}}, {"nucleus": "¹⁷O of atom 134", "is": "a hydroxyl's O", "neighbours_(and_how_many_O_each_metal_has)": "Ga at 2.16 Å (5 O), In at 2.20 Å (6 O), In at 2.20 Å (6 O); H at 0.969 Å", "from_the_defect_Å": 0.97, "in_the_perfect_film": "Ga at 2.03 Å (5 O), In at 2.14 Å (6 O), In at 2.16 Å (6 O), In at 2.26 Å (5 O)", "moved_from_there_Å": 0.14, "in_the_perfect_film_in_r²SCAN": {"C_Q_MHz": -1.28, "η": 0.85}, "C_Q_MHz": {"r²SCAN": -5.76, "LAK": -6.06, "HSE06": -5.73}, "η": {"r²SCAN": 0.47, "LAK": 0.42, "HSE06": 0.51}}, {"nucleus": "¹¹⁵In of atom 22", "is": "the nearest metal to an H on metal", "neighbours": "O at 2.14, 2.17, 2.25, 2.25 and 2.28 Å; H at 1.84 Å; nearest metal Ga at 3.02 Å", "from_the_defect_Å": 1.84, "in_the_perfect_film": "O at 2.13, 2.14, 2.18, 2.20, 2.22 and 2.26 Å; nearest metal Ga at 3.00 Å", "moved_from_there_Å": 0.09, "in_the_perfect_film_in_r²SCAN": {"C_Q_MHz": 130, "η": 0.46}, "C_Q_MHz": {"r²SCAN": -189, "LAK": -189, "HSE06": -199}, "η": {"r²SCAN": 0.37, "LAK": 0.36, "HSE06": 0.37}}], "other_atoms_within_4_Å": {"columns": "the atom (and its neighbours), its distance from the defect in Å, C_Q in MHz in the perfect film in r²SCAN, the same here in r²SCAN, LAK and HSE06, and η here in r²SCAN", "rows": ["In 16 (4 O, was 5 O) 2.46 -278 -279 -276 -294 0.83", "O 76 (In2Ga, was In3Ga) 2.47 -1.53 4.99 4.62 5.25 0.36", "O 101 (In2Ga) 2.52 4.58 5.46 5.06 5.75 0.36", "Ga 46 (5 O) 2.58 17.8 24.8 25.0 25.7 0.41", "O 84 (In3Zn) 2.63 1.77 2.41 2.30 2.47 0.62", "In 15 (5 O, was 6 O) 2.63 -162 129 129 138 0.38", "In 18 (6 O) 2.68 -183 170 167 177 0.68", "In 26 (6 O) 2.71 -239 216 215 228 0.95", "O 165 (In3Ga) 2.77 -2.47 -2.74 -2.60 -2.84 0.84", "O 97 (In3Ga) 2.84 -3.15 -3.42 -3.21 -3.56 0.99", "O 131 (In3, was In3Ga) 2.88 2.84 4.90 4.51 5.18 0.36", "O 115 (In2GaZn, was InGaZn) 2.96 4.81 -2.63 -2.46 -2.79 0.93", "O 78 (In3) 2.98 5.35 5.50 5.00 5.84 0.51", "O 98 (In3Ga) 3.11 -1.78 -2.26 -2.16 -2.31 0.35", "In 36 (6 O, was 5 O) 3.12 303 -271 -268 -288 0.56", "O 105 (In3, was In4) 3.25 3.43 -3.84 -3.63 -4.00 0.52", "O 136 (In4) 3.26 -1.73 -1.72 -1.64 1.81 0.94", "In 4 (5 O, was 6 O) 3.31 -95 210 207 222 0.67", "O 107 (In2Ga2) 3.39 1.30 -1.23 -1.13 1.37 0.96", "O 154 (In2GaZn) 3.47 2.82 2.45 2.27 2.57 0.54", "O 86 (In3Ga) 3.59 2.27 2.38 2.24 2.50 0.47", "Ga 43 (4 O) 3.69 23.2 -22.6 -22.5 -23.5 0.93", "In 29 (6 O) 3.73 -205 -188 -188 -196 0.62", "O 106 (In4) 3.77 -1.25 -1.38 -1.21 -1.50 0.36", "Zn 59 (4 O) 4.00 -15.4 19.9 20.3 20.2 0.42"]}, "run_times": ["r²SCAN ground state, with core levels and field gradients, in VASP, 2 runs (168 to 169 atoms): 723 to 889 s each on 16 vCPUs (AMD EPYC, Intel Xeon).", "LAK ground state, with core levels and field gradients, in VASP (169 atoms): 642 s on 16 vCPUs (Intel Xeon).", "HSE06 ground state, with core levels and field gradients, in VASP (169 atoms): 3,209 s on 16 vCPUs (Intel Xeon)."]}